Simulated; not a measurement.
{"formula": "MnRh5S", "space_group": "P4/mmm", "property": "plasma frequency and Fermi velocity", "method": {"name": "r²SCAN", "program": "The DFT code and BoltzTraP2 26.3.1", "known_error": "In our tests on 28 metals, its plasma frequencies missed the measured ones by 13% in the median and were mostly too high, most of all in the magnets Fe and FeSn, at 1.7 and 2.6 times the measured."}, "notes": ["BoltzTraP2 interpolated the bands from 1274 irreducible k-points. The sums over the Fermi surface are at 300 K, without spin–orbit coupling. The plasma frequency is Drude's, unscreened. All electrons are taken to have one mean free path λ, which isn't calculated. Correlations that make electrons heavier are left out.", "These are the figures of the magnetic order that is given, and can change much with that order.", "The remaining notes are on the crystal's structure and ground state.", "r²SCAN can give a metal moments that are too large, or that the real one lacks, and can choose the wrong order."], "structure": {"cell": {"a": 3.854, "c": 6.579}, "sites": [["Mn", "1a", 0, 0, 0], ["Rh", "1c", 0.5, 0.5, 0], ["Rh", "4i", 0, 0.5, 0.2906], ["S", "1d", 0.5, 0.5, 0.5]], "relaxed_in": "r²SCAN", "starting_structure": "a calculated one from the Alexandria database"}, "values": {"plasma_frequency_eV": 4.57, "rms_fermi_velocity_1e5_m_per_s": 3.88, "resistivity_times_mean_free_path_1e-16_ohm_m2": 10.3, "lowest_plasma_frequency_eV": 4.5, "highest_plasma_frequency_eV": 4.6, "resistivity_times_mean_free_path_along_best_axis_1e-16_ohm_m2": 10.2, "resistivity_times_mean_free_path_along_worst_axis_1e-16_ohm_m2": 10.5, "spin_polarisation_of_current_percent": -9}, "ground_state": {"method": "r²SCAN", "program": "dft", "energy_above_hull_meV_per_atom": 79, "magnetic_order": "ferromagnetic"}, "notes_on_the_results": {"notes": ["The plasma frequency is 4.60 eV in the ab plane and 4.50 along c, with a root mean square of 4.57.", "The resistivity times λ is 10.2 × 10⁻¹⁶ Ω m² in the ab plane and 10.5 along c, with a harmonic mean of 10.3.", "The mean plasma frequency is 3.09 eV for the majority spin and 3.37 eV for the minority spin, which add in squares. In these sums the two spins have 0.49 and 0.25 states per eV and atom, with root-mean-square velocities of 3.24 and 4.90 × 10⁵ m/s. With one relaxation time, the current's spin polarisation is 9%, in favour of the minority spin."]}, "run_times": {"this_property": ["r²SCAN single point with band energies, 8 runs (7 atoms, 1,024 k-points, spin-polarised): from 13 s (bands at 84 k-points) to 24 s (bands at 637 k-points) on 16 vCPUs, summing to 2.5 min.", "BoltzTraP2, band interpolation and Boltzmann transport, 4 runs (7 atoms, 17 bands): from 8 s (196 irreducible k-points) to 22 s (1,274 irreducible k-points) on 4 vCPUs (AMD EPYC), summing to 49 s.", "Together these used 44 vCPU-minutes."]}}